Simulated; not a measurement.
{"formula": "Ru2PdGa4", "space_group": "I4/mmm", "property": "optical response and colour of a metal", "method": {"name": "r²SCAN", "program": "dft", "known_error": "In our tests on 21 metals, its reflectance near 633 nm missed the measured one by 4 percentage points in the median, but by 19 to 28 in copper, TiN and AuAl₂, and in an earlier test by 38 in VN."}, "notes": ["The spectrum is that of independent particles, without local fields or spin–orbit coupling. The free electrons' damping isn't calculated, but taken as 0.1 eV. The transitions between bands are smeared by 0.1 eV, and their lifetimes, which would smooth peaks and dips, are left out.", "A reflectance is a flat surface's at normal incidence, and the colour is that of its mirror reflection in daylight. They and ε are means over polarisations. The film is free-standing and has that mean ε, and the sunlight is AM1.5G. The sphere is far smaller than the wavelength, and a value for a range is a mean over photon energy. The dip is the lowest clear local minimum from 390 to 750 nm, and its place is only rough.", "The lowest plasmon is taken as the first energy at which ε₁ rises through zero with an ε₂ under 2, or under 5 if that zero is sharp. The strongest peak of energy loss can lie far higher. Over 8 eV ε₁ often grazes zero, so the plasmon can be many eV wide, and another zero could have counted. Its energy hasn't been tested against measurement."], "structure": {"cell": {"a": 5.98, "c": 5.924}, "sites": [["Ru", "4c", 0, 0.5, 0], ["Pd", "2a", 0, 0, 0], ["Ga", "8f", 0.25, 0.25, 0.25]], "relaxed_in": "r²SCAN", "starting_structure": "a calculated one from the Alexandria database"}, "values": {"unscreened_plasma_energy_of_free_electrons_eV": 4.85, "least_unscreened_plasma_energy_over_polarisations_eV": 4.49, "polarisation_of_plasmon_and_onset": "across c", "lowest_plasmon_eV": 18.47, "interband_onset_eV": null, "reflectance_percent": {"450 nm": 38, "550 nm": 41, "633 nm": 48, "650 nm": 50}, "permittivity_at_633_nm": {"ε1": -1.7, "ε2": 11}, "dip_in_reflectance": {"wavelength_nm": 440, "reflectance_percent": 37}, "interband_ε2": {"0.5 eV": 63, "0.75 eV": 26, "1 eV": 22, "1.25 eV": 24, "1.5 eV": 17, "2 eV": 10, "3 eV": 11, "5 eV": 7.5}, "plasmonic_quality_−ε1/ε2_at_633_nm": 0.16, "colour_CIELAB": {"L*": 71, "a*": 4, "b*": 4, "C*": 6}, "sunlight_absorbed_by_an_opaque_piece_percent": 44, "daylight_through_a_10_nm_film_percent": 40, "width_of_hyperbolic_range_eV": 0.0, "absorption_of_a_small_sphere_in_water_um2_per_um3": {"400 to 700 nm": 19, "700 to 1350 nm": 7.1}, "mean_interband_ε2_from_800_to_2500_nm": 26}, "ground_state": {"method": "r²SCAN", "program": "dft", "energy_above_hull_meV_per_atom": 85, "magnetic_order": "none"}, "notes_on_the_results": {"notes": ["The free electrons' plasma energy is 4.85 eV (5.0 across c and 4.5 along c). The plasmon is given for light polarised across c, where the crystal conducts best. That polarisation's ε₁ first rises through zero at 2.36 eV, but with an ε₂ of 9.7 that is too damped to count as a plasmon. The lowest zero that is sharp, or has little loss, is the plasmon at 18.47 eV.", "Up to 8 eV, the mean ε₂ of the transitions between bands has local peaks of 13 at 3.2 eV and 10 at 6.2 eV. For light polarised across c, the ε₂ of the transitions between bands is already over 1 at 0.3 eV, the lowest energy that is looked at, so no onset is given. A clear window, in which it stays under 1 just above the plasmon, is looked for only where the plasmon lies under 5 eV.", "At 633 nm, by axis, ε is −4.6 + 11i across c and 4.0 + 10i along c. Depending on the polarisation, it reflects 54% across c and 37% along c, a contrast of 17 points.", "The absorption of a small sphere of it in water has no strong, clear peak between 0.5 and 5 eV, but rises to 39 μm² per μm³ by 5 eV. The sphere's plasmon needs ε₁ near −3.5 and a small ε₂.", "From 1.73 eV to 2.36 eV, ε₁ is negative for one polarisation and positive for another, and that is the widest of several such stretches. But to count as hyperbolic it has to be larger in size than ε₂ in both, and no such range is 0.05 eV wide. Within that stretch it comes nearest at 1.97 eV, where ε is −4.4 + 11i across c and 4.1 + 10i along c."]}, "run_times": {"this_property": ["r²SCAN single point with independent-particle optics (7 atoms, 500 k-points, 101 bands, k·p interpolation between the k-points): 88 s on 4 vCPUs (Intel Xeon)."]}}